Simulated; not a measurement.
{"formula": "Ta2VS6", "space_group": "Cm", "property": "effective masses", "method": {"name": "r²SCAN+rVV10 without spin–orbit coupling or phonons, as the bare bands' conductivity masses, averaged over each edge's carriers at 300 K", "program": "The DFT code and BoltzTraP2 26.3.1"}, "notes": ["The layers lie in the ab plane.", "A carrier's mass is the harmonic mean over directions.", "The distance to the next band is the least at one k-point, among the states within 0.1 eV of the edge.", "The masses are averaged over magnetic domains.", "Spin–orbit coupling on its heavy atoms can change the masses markedly.", "The moments are held in their order, which a real crystal may have lost at 300 K. Another order, even of nearly the same energy, can halve or double a heavy mass.", "Values are capped at 50 mₑ. A heavier mass is only rough, and the interpolation's noise can make it far too light.", "The magnetic cell is 4 times as large as the crystal's primitive cell. That folds the bands, so the next band can be the same one, brought from another wavevector.", "The remaining notes are on the crystal's structure and ground state.", "Without a U, the gap in r²SCAN+rVV10 of a compound with moments on an open d shell can be several times too narrow.", "r²SCAN+rVV10 can choose the wrong magnetic order, or give one to a crystal that really has none."], "caution": "Some of these results are doubtful; see the notes after them.", "values": {"electron_mass_mₑ": 4.9, "electron_masses_by_direction_mₑ": {"along a": 2.3, "along b": 6.2, "normal to the ab plane": "over 50"}, "electron_mass_within_layers_mₑ": 3.4, "electron_density_of_states_mass_mₑ": 10, "effective_density_of_conduction_states_at_300_K_per_cm3": 8.1e+20, "distance_to_the_next_conduction_band_of_its_spin_eV": 0.0, "hole_mass_mₑ": 6.0, "hole_masses_by_direction_mₑ": {"at 3° from a": 4.0, "along b": 4.7, "at 3° from the normal to the ab plane": 29}, "hole_mass_within_layers_mₑ": 4.3, "hole_density_of_states_mass_mₑ": 7.6, "effective_density_of_valence_states_at_300_K_per_cm3": 5.3e+20, "distance_to_the_next_valence_band_of_its_spin_eV": 0.0}, "structure": {"cell": {"a": 5.707, "b": 9.878, "c": 6.416, "beta": 107.26}, "sites": [["Ta", "4b", 0, 0.1667, 0], ["V", "2a", 0.5002, 0, 0.0005], ["S", "2a", 0.7457, 0, 0.7504], ["S", "2a", 0.9126, 0, 0.2508], ["S", "4b", 0.2524, 0.1644, 0.7503], ["S", "4b", 0.4193, 0.1645, 0.2506]], "relaxed_in": "r²SCAN+rVV10", "starting_structure": "a calculated one, made by putting other elements into a structure from the Materials Project or the Crystallography Open Database and relaxing it with the learned potential PET-OMat"}, "ground_state": {"method": "r²SCAN+rVV10", "program": "dft", "energy_above_hull_meV_per_atom": 17, "magnetic_order": "antiferromagnetic"}, "notes_on_the_results": {"notes": ["Electrons: 2.32 mₑ along a, 6.15 along b and 77 normal to the ab plane, with a harmonic mean of 4.94. Within the layers the mass runs from 2.32 mₑ along a to 6.15 along b, with a harmonic mean of 3.37. Their density-of-states mass, with all bands and valleys, is 10.2 mₑ. At the edge's own wavevector, the next band of its spin lies 0.04 eV higher. Among the states within 0.1 eV of the edge, that vertical distance falls to zero.", "The gap of these bands, 0.52 eV, is well under HSE06's, 1.05, but HSE06 can overstate the gaps of such compounds, so either may be the nearer.", "The real crystal may be a metal, without these band edges.", "A check of the slopes at some points suggests that the interpolation makes the holes about 8% too heavy.", "The remaining notes are on the crystal's structure and ground state.", "The crystal lies 17 meV per atom above another structure of this formula, one from Alexandria in space group C2/m.", "A non-collinear magnetic order, of which none was calculated, is likely to be lower."], "on_the_method": {"known_error": "We have no test on magnets or on bands as narrow as its electrons' and holes', whose masses depend strongly on the functional, and whose real carriers often hop as small polarons."}}, "run_times": {"this_property": ["r²SCAN+rVV10 single point with band energies, 10 runs (36 atoms, 72 k-points, spin-polarised): from 57 s (bands at 2 k-points) to 5.1 min (bands at 160 k-points) on 16 vCPUs (AMD EPYC), summing to 35 min.", "BoltzTraP2, band interpolation and Boltzmann transport (36 atoms, 28 bands, 565 irreducible k-points): 47 s on 4 vCPUs (AMD EPYC).", "Together these used 9.5 vCPU-hours."]}}